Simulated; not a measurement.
{"formula": "SmNiAs", "space_group": "P-6m2", "property": "optical response and colour of a metal", "method": {"name": "r²SCAN", "program": "our DFT code", "known_error": "In our tests on 21 metals, its reflectance near 633 nm missed the measured one by 4 percentage points in the median, but by 19 to 28 in copper, TiN and AuAl₂, and in an earlier test by 38 in VN."}, "notes": ["The spectrum is that of independent particles, without local fields or spin–orbit coupling. The free electrons' damping isn't calculated, but taken as 0.1 eV. The transitions between bands are smeared by 0.1 eV, and their lifetimes, which would smooth peaks and dips, are left out.", "A reflectance is a flat surface's at normal incidence, and the colour is that of its mirror reflection in daylight. They and ε are means over polarisations. The film is free-standing and has that mean ε, and the sunlight is AM1.5G. The sphere is far smaller than the wavelength, and a value for a range is a mean over photon energy. The dip is the lowest clear local minimum from 390 to 750 nm, and its place is only rough.", "The 4f electrons of Sm are held in the core, so every transition from or to them is missing.", "The lowest plasmon is taken as the first energy at which ε₁ rises through zero with an ε₂ under 2, or under 5 if that zero is sharp. The strongest peak of energy loss can lie far higher. Over 8 eV ε₁ often grazes zero, so the plasmon can be many eV wide, and another zero could have counted. Its energy hasn't been tested against measurement.", "The remaining notes are on the crystal's structure and ground state.", "A real form can lie above another if it is made at high pressure or temperature. DFT can also misrank two forms, as r²SCAN puts rutile above anatase, and hcp Co above bcc.", "Sm is calculated as trivalent, with its 4f electrons held in the core, so their moment and levels are left out. Its PAW file is pslibrary's, regenerated with an added f projector that was set by agreement with VASP."], "caution": "The crystal's structure or ground state is in some doubt; see the notes after the results.", "structure": {"cell": {"a": 4.056, "c": 4.007}, "sites": [["Sm", "1a", 0, 0, 0], ["Ni", "1d", "1/3", "2/3", 0.5], ["As", "1f", "2/3", "1/3", 0.5]], "relaxed_in": "r²SCAN", "starting_structure": "a calculated one from the Materials Project"}, "values": {"unscreened_plasma_energy_of_free_electrons_eV": 3.53, "least_unscreened_plasma_energy_over_polarisations_eV": 3.31, "polarisation_of_plasmon_and_onset": "none, as they are those of the mean ε", "lowest_plasmon_eV": 15.63, "interband_onset_eV": null, "reflectance_percent": {"450 nm": 27, "550 nm": 33, "633 nm": 48, "650 nm": 50}, "permittivity_at_633_nm": {"ε1": -1.5, "ε2": 11}, "dip_in_reflectance": {"wavelength_nm": 480, "reflectance_percent": 26}, "interband_ε2": {"0.5 eV": 23, "0.75 eV": 3.5, "1 eV": 17, "1.25 eV": 20, "1.5 eV": 21, "2 eV": 10, "3 eV": 6.6, "5 eV": 8.5}, "plasmonic_quality_−ε1/ε2_at_633_nm": 0.13, "colour_CIELAB": {"L*": 66, "a*": 10, "b*": 12, "C*": 15}, "sunlight_absorbed_by_an_opaque_piece_percent": 55, "daylight_through_a_10_nm_film_percent": 49, "width_of_hyperbolic_range_eV": 0.0, "absorption_of_a_small_sphere_in_water_um2_per_um3": {"400 to 700 nm": 19, "700 to 1350 nm": 5.5}, "mean_interband_ε2_from_800_to_2500_nm": 15}, "ground_state": {"method": "r²SCAN", "program": "our DFT code", "energy_above_hull_meV_per_atom": 45, "magnetic_order_without_4f_moments": "none"}, "notes_on_the_results": {"notes": ["The free electrons' plasma energy is 3.53 eV (3.6 across c and 3.3 along c). The mean ε₁ first rises through zero at 0.77 eV, but with an ε₂ of 6.5 that is too damped to count as a plasmon. The lowest zero that is sharp, or has little loss, is the plasmon at 15.63 eV. By axis, the lowest plasmons are: none under 8 eV (a zero at 0.78 eV is too damped) across c and 0.73 eV along c.", "Up to 8 eV, the mean ε₂ of the transitions between bands has local peaks of 25 at 0.4 eV, 21 at 1.2 eV, 12 at 4.0 eV and 10 at 6.8 eV. It is already over 1 at 0.3 eV, the lowest energy that is looked at, so no onset is given. A clear window, in which it stays under 1 just above the plasmon, is looked for only where the plasmon lies under 5 eV.", "At 633 nm, depending on the polarisation, it reflects 45% across c and 53% along c, a contrast of 8 points.", "Between 0.5 and 5 eV, a small sphere of it in water absorbs with its most prominent peak at 2.20 eV, where its cross-section for each volume is 23 μm² per μm³ and ε is −2.1 + 9.7i for the polarisation that absorbs most. By 5 eV that cross-section has risen further, to 51. The sphere's plasmon needs ε₁ near −3.5 and a small ε₂.", "From 1.50 eV to 1.96 eV, ε₁ is negative for one polarisation and positive for another, and that is the widest of several such stretches. But to count as hyperbolic it has to be larger in size than ε₂ in both, and no such range is 0.05 eV wide. Within that stretch it comes nearest at 1.67 eV, where ε is −7.0 + 18i across c and 9.1 + 23i along c.", "The remaining notes are on the crystal's structure and ground state.", "Another structure of this formula, one built by analogy with a form of SmPdAs, in space group P6_3/mmc, lies 9 meV per atom below the crystal."]}, "run_times": {"this_property": ["Our DFT code, r²SCAN single point with independent-particle optics (3 atoms, 11×11×11 k-mesh, 28 empty bands): 1.9 min on 4 vCPUs (AMD EPYC)."]}}